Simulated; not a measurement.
{"formula": "Tl3FeCl5", "space_group": "I422", "property": "lattice thermal conductivity", "of": {"temperature_K": 300}, "method": {"name": "harmonic phonons by finite displacements in r²SCAN+U+rVV10", "program": "Our DFT code for the forces and phonopy 4.13 for the interpolation, with our own scripts for the force constants and sums", "known_error": "In our tests of r²SCAN, 11 of 136 crystals with a measured structure had an imaginary mode, and in 7 crystals whose lowest mode was at 20i to 73i cm⁻¹, VASP's lay within 9 cm⁻¹ of it."}, "notes": ["Wavevectors q are in the reciprocal axes of the conventional cell.", "The vibrations are calculated without spin–orbit coupling, which can shift them with such heavy atoms.", "The remaining notes are on the crystal's structure and ground state.", "In our tests on five chlorides and bromides, the gap in r²SCAN with a U was up to 1.5 eV too narrow.", "r²SCAN+U+rVV10 can choose the wrong magnetic order, or give one to a crystal that really has none.", "With a U, an order of the d orbitals can distort a crystal far more than it really does."], "caution": "Some of these results are doubtful; see the notes after them.", "structure": {"cell": {"a": 8.203, "c": 14.691}, "sites": [["Tl", "2a", 0, 0, 0], ["Tl", "2b", 0, 0, 0.5], ["Tl", "8j", 0.155, 0.655, 0.25], ["Fe", "4c", 0, 0.5, 0], ["Cl", "4e", 0, 0, 0.26], ["Cl", "16k", 0.152, 0.3368, 0.0961]], "relaxed_in": "r²SCAN+U+rVV10 (U = 2.5 eV on Fe)", "starting_structure": "a calculated one from the Materials Project"}, "values": {"conductivity_W_per_m_K": null}, "ground_state": {"method": "r²SCAN+U+rVV10", "program": "our DFT code", "energy_above_hull_meV_per_atom": 27, "magnetic_order": "antiferromagnetic"}, "notes_on_the_results": {"notes": ["No conductivity was calculated, since the Boltzmann equation needs every phonon to be real.", "There are imaginary modes at 4 of the 4 wavevectors that were calculated. The lowest calculated mode is 30i cm⁻¹ at the zone-boundary point q = (0, 0, 1). It has 61% of its kinetic energy on Tl and 39% on Cl, and moves the atoms mostly along c. Cl moves furthest. So the crystal would distort at 0 K, unless zero-point motion prevents it. Heat can make such a structure stable, which harmonic phonons can't show.", "Its d or f orbitals are ordered, and how its modes split depends on which of their states the search found.", "The remaining notes are on the crystal's structure and ground state.", "The crystal's relaxation began in space group I4/mcm with 18 atoms in the primitive cell, and didn't keep that symmetry."]}, "run_times": {"this_property": ["Our DFT code, r²SCAN+U+rVV10 single point, 70 runs (spin-polarised): from 27 s (18 atoms, 4×4×4 k-mesh) to 2.4 min (36 atoms, 32 k-points) on 16 vCPUs, summing to 2.0 h.", "Our DFT code, PBEsol+U single point, 4 runs (18 atoms, 16 k-points, spin-polarised): from 11 s (light settings) to 22 s on 4 vCPUs (AMD EPYC), summing to 61 s.", "Our DFT code, PBEsol+U search for the lowest filling of the orbitals, 2 runs (18 atoms, 9 k-points, spin-polarised, light settings): 20 to 87 s each on 4 vCPUs (AMD EPYC).", "Our DFT code, PBEsol+U relaxation (18 atoms, 16 k-points, spin-polarised, 7 steps): 45 s on 4 vCPUs (AMD EPYC).", "Our DFT code, PBEsol+U relaxation (18 atoms, 75 k-points, spin-polarised, 2 steps): 18 s on 16 vCPUs (AMD EPYC).", "Our DFT code, PBEsol+U single point with band energies, 4 runs (18 atoms, 75 k-points, spin-polarised): from 16 s (bands at 15 k-points) to 23 s (bands at 37 k-points) on 16 vCPUs (AMD EPYC), summing to 78 s.", "Our DFT code, PBEsol+U DFPT permittivity and Born charges with their ground state (18 atoms, 32 k-points, 32-point k-mesh for the field's response in a reduced basis, spin-polarised): 3.8 min on 16 vCPUs (AMD EPYC).", "phonopy, phonon spectrum and thermal properties from given force constants (18 atoms): 5 s on 4 vCPUs (AMD EPYC).", "phonopy, phonon density of states from given force constants (18 atoms): 3 s on 4 vCPUs (AMD EPYC).", "Together these used 34 vCPU-hours."]}}